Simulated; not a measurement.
{"formula": "Ca2BeSi2O7", "space_group": "P-42_1m", "property": "quasiparticle band gap", "method": {"name": "G₀W₀ from r²SCAN, without phonons or spin–orbit coupling", "program": "dft", "known_error": "In our tests on 11 crystals to which it gave over 7 eV, G₀W₀ from r²SCAN missed the measured band gap by 0.45 eV on average and by up to 0.9, and was too wide in all five oxides and too narrow in three of four fluorides."}, "notes": ["Excitons absorb light below this gap: by some tens of meV in a covalent semiconductor, by up to several tenths of an eV in an oxide, and by 1 to 4 eV where molecular ions or separate groups, such as NO₂⁻ or VO₄³⁻, hold them.", "The DFT code gives the quasiparticle levels, and our own scripts extrapolate them in plane waves and k-points and interpolate them onto a denser mesh of k-points.", "Coordinates of k are in the reciprocal axes of the conventional cell."], "caution": "Some of these results are doubtful; see the notes after them.", "structure": {"cell": {"a": 7.411, "c": 4.984}, "sites": [["Ca", "4e", 0.164, 0.664, 0.4872], ["Be", "2a", 0, 0, 0], ["Si", "4e", 0.3526, 0.8526, 0.0397], ["O", "2c", 0, 0.5, 0.8338], ["O", "4e", 0.3598, 0.8598, 0.7185], ["O", "8f", 0.0863, 0.1647, 0.8185]], "relaxed_in": "r²SCAN", "starting_structure": "a measured one from the Crystallography Open Database"}, "values": {"band_gap_eV": 8.31, "gap_type": "indirect", "valence_top_at": "near k = (0.32, 0.26, 0.5)", "conduction_bottom_at": "Γ", "least_direct_gap_eV": 8.6, "least_direct_gap_at": "Γ", "numerical_error_eV": 0.09, "quasiparticle_weight_at_valence_top": 0.81, "quasiparticle_weight_at_conduction_bottom": 0.87, "gap_between_the_same_states_in_r²SCAN_eV": 5.8, "gap_between_the_same_states_with_bare_exchange_eV": 15.5}, "ground_state": {"method": "r²SCAN", "program": "dft", "energy_above_hull_meV_per_atom": 0, "band_gap_eV": 5.8, "magnetic_order": "none"}, "notes_on_the_results": {"notes": ["Those differ slightly, which adds to the error of any difference between the runs, and can by itself fail a check.", "On 32 k-points, with the screening and the empty bands cut off at 100 eV, G₀W₀'s gap is an unconverged 7.72 eV. Extrapolating the mesh, from 16 and 32 points, changes that by 0.00 eV. Extrapolating the basis, by runs with harder PAW files and cutoffs of up to 260 eV on a coarser mesh, and by a remainder that is fitted to higher cutoffs in small cells, changes it by +0.59 eV. An edge lies between the mesh's points, where the correction is interpolated. The numerical error is about ±0.09 eV, mostly from the basis.", "Leaving out phonons usually makes so wide a gap wider than the real one, but G₀W₀ itself can fall short here, and the two errors then partly cancel: against measured gaps with the phonons' narrowing removed, G₀W₀ from r²SCAN was 0.3 eV too narrow in MgO and 0.9 in LiF."]}, "run_times": {"this_property": ["G₀W₀@r²SCAN quasiparticle energies with their ground state, 2 runs (24 atoms, 694 bands, 100 eV screening cutoff): 34 s (2 k-points) and 2.9 min (16 k-points) on 4 vCPUs (Intel Xeon).", "G₀W₀@r²SCAN quasiparticle energies with their ground state (24 atoms, 32 k-points, 694 bands, 100 eV screening cutoff): 91 s on 16 vCPUs (Intel Xeon).", "G₀W₀@r²SCAN quasiparticle energies with their ground state, 2 runs (24 atoms, 2 k-points): 4.0 min (743 bands, 105 eV screening cutoff) and 37 min (1,391 bands, 165 eV screening cutoff) on 4 vCPUs (Intel Xeon).", "G₀W₀@r²SCAN quasiparticle energies with their ground state (24 atoms, 2 k-points, 2,680 bands, 260 eV screening cutoff): 9.8 min on 16 vCPUs (Intel Xeon).", "r²SCAN single point with band energies (24 atoms, 45 k-points, bands at 5 k-points): 22 s on 4 vCPUs (Intel Xeon).", "Together these used 6.0 vCPU-hours."]}}